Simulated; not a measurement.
{"what": "the O 1s and Zn 2p XPS lines at a defect", "defect": "a vacancy of Ga", "passivant": "2 H", "place": "2.2 Å into the amorphous InGa₃Zn₂O₈ from interface 1, amorphous InGa₃Zn₂O₈ under amorphous Al₂O₃", "stack": "amorphous Al₂O₃ on amorphous InGa₃Zn₂O₈", "series": ["XPS lines: 2 H, at the vacancy that Ga3 leaves in a stack of amorphous Al₂O₃ on amorphous InGa₃Zn₂O₈, and in stacks made from the same glass, by the channel's share of In among In and Ga"], "model": "The clean cell has 270 atoms and is 11.0 × 11.0 Å in the plane. It repeats 14 Å of amorphous InGa₃Zn₂O₈ and 11 Å of amorphous Al₂O₃, with no vacuum. The periodic stack has 14 Å of amorphous InGa₃Zn₂O₈ and 11 Å of amorphous Al₂O₃, with two abrupt interfaces and no hydrogen. Both glasses were melted and quenched together, with walls to keep their cations from mixing, on the learned potential NEP89, and then annealed on the learned potential PET-MAD, while a restraint kept the layers from polarising along the normal. This one was chosen from 8 that r²SCAN relaxed, by their energies, gaps, built-in fields and odd coordinations. It was quenched as InGaZnO₄, and Ga then replaced half of the In, evenly in depth and on the sites with fewer neighbours. r²SCAN aged it by keeping whichever of 1022 local disturbances lowered it, and relaxed its atoms and its period at a fixed area. The glass rearranged on that replacement, with atoms moving by up to 2.2 Å, so a site may have other neighbours than in the InGaZnO₄ stack. It is one model of many possible local structures.", "method": "XPS binding energies by ΔSCF in VASP 6.6.1, with plane waves to 420 eV and PAW potentials, in the screened hybrid HSE06, the meta-GGA r²SCAN and the GGA PBEsol, each self-consistent. A binding energy is the total energy with one core electron taken from one atom, less the ground state's, with the atoms held. The valence electrons relax about the hole. The hole is spherical and has no spin, and the other core electrons are frozen, so there are no multiplets, spin–orbit splittings, satellites or widths. The structures were relaxed beforehand in our DFT code's HSE06. The runs have the one k-point (¼, ¼, ¼). The electron leaves the cell, and the hole's periodic images are removed by this study's own solution of Komsa and Pasquarello's model, with the layers' calculated optical permittivities. That leaves a lone hole at its nearest interface, with the thick layer on each side going on for ever, and with any layer of under 8.5 Å between them as it is. No layer has free carriers. The defect has the lowest form that a search found near its site, from starts that were built by rule or proposed by learned potentials. It's named as it was built, and its bonds show what it became. Only a few of the added and near atoms have a hole. Most near ones were picked for a bond to an added atom or for the largest change of their potential in our DFT code, so they aren't typical. Each charge has the spin that a search for lower electronic states found in our DFT code, and keeps it with the hole. Of the charges that stayed at the defect, those given are up to three that HSE06 has lowest as the Fermi level crosses the upper half of the gap of amorphous InGa₃Zn₂O₈, with the one at its top, and the neutral one of a bare O vacancy. None under −4 was tried, and those over +4 only for some impurities and added protons. The defect's own images are removed by that model too, with static permittivities, and its cell is lined up with the clean stack at the far atoms. The PAW files are Al_GW, Ga_d, H, In_d, O and Zn. VASP's warning from BRMIX comes once, as a charged cell's run starts from neutral atoms' densities, and is harmless there. Where mixing didn't settle, a run went on by direct minimisation, and any error from FEXCP is that first try's.", "known_errors": "Against measurements, this study's HSE06 values (r²SCAN's at metals) were off on average by 0.32 eV (28.4%) in 55 shifts of atoms at interfaces or defects (with the right sign in 50 of the 51 of 0.3 eV or more), 0.33 eV (12.1%) in 16 shifts between layers (with the right sign in 16 of the 16 of 0.3 eV or more) and 0.42 eV (42% of a typical shift of 1 eV) in 38 lines counted from another element's or from a metal's Fermi level. Our marks are 25% with nine right signs in ten for each of the first two groups, and 0.5 eV for the third. By those, the first misses. Without GeO₂'s values, whose miss led us to change Ge's PAW file, the first group was 0.29 eV (26.6%) off, and the first misses. 49 more measured values have no calculated one. A measured peak's assignment to a bonding is itself often inferred, and some were measured on another shell, as Ga's and Ge's 3d. Of the shifts in the first two groups, O's 12 were 0.50 eV (32.1%) off. As a test of the frozen core, HSE06's shifts between gas molecules were set against all-electron ΔSCF in PySCF: O 1s was, on average over 15 shifts, 0.02 eV (1%) off; Zn 2p was, on average over 2 shifts, 0.07 eV (5%) too small. In r²SCAN, a cell of twice the area moved six shifts in three clean stacks by up to 0.04 eV (4% of a shift of 1 eV), and a 4 × 4 mesh of k-points by up to 0.01. A shift between two layers includes this model's interface dipole. Its error can only be judged from the band offsets, which have the functional's own error too. Over this study's defects the size checks average 0.02, 0.03 and 0.07 eV at charges 0, ±1 and ±2 (about 9, 3 and 6% of the initial-state changes), though far-reaching forms have none. At ±3 and ±4, where few have one, the correction for the defect's images averages 0.4 eV (25%). No higher charge has one, so those are the least sure. ", "notes": ["With the defect in charge −1, 4 bonds beyond the defect's own atoms have formed or broken, so the changes include a rearrangement of the stack."], "conventions": "A shift is positive where the binding energy is higher, and counts from a layer's mean line in the clean stack: O 1s and Zn 2p from that of the amorphous InGa₃Zn₂O₈ and O 1s from that of the amorphous Al₂O₃. A mean line is that of the layer's regular inner atoms, with their mean initial state and the mean screening of up to three of them. A shift's initial-state part is that of the core's Kohn–Sham level in the ground state, and its final-state part is the rest, which comes from how the hole is screened. Where both layers have an element, each atom's shift counts from the layer in which it lies. No shift between the two layers is given, since this model's interface dipole is probably far from a real stack's. Each binding energy is calculated as a difference from the same line in a gas, and put on an absolute scale by the measured O 1s at 539.9 eV in H₂O (as given in Huang, J. Chem. Theory Comput., 20, 7990, 2024) and Zn 2p₃/₂ at 1029.1 eV in Zn (as given in J. Chem. Phys., 68, 696, 1978). A shift uses no measured value. The valence edge of amorphous InGa₃Zn₂O₈ is its bulk's, at the layer's middle in the clean stack, in each functional's own bands, and a crystal's includes spin–orbit coupling. Its distance from this cell's last filled level is our DFT code's, with r²SCAN's for PBEsol. A measurement from the Fermi level is higher by that level's height over the edge. An IAO charge is an atom's charge in our DFT code's intrinsic atomic orbitals, in HSE06, without the hole. Atoms keep their numbers in the clean stack. A depth counts from the plane that divides two layers, which an interface's own atoms can lie on either side of. Interface 1 is amorphous InGa₃Zn₂O₈ under amorphous Al₂O₃. Interface 2 is amorphous InGa₃Zn₂O₈ over amorphous Al₂O₃. Added atoms follow the last. A change is an atom's binding energy with the defect, less its own in the clean stack. Places in Å count from the defect's centre, with z across the layers.", "mean_lines_of_the_clean_stack": [{"line": "Zn 2p", "layer": "amorphous InGa₃Zn₂O₈", "inner_atoms": 12, "of_which_a_hole_counts_in_the_mean": 3, "shift_eV": "the zero", "Zn 2p₃/₂ binding energy from the valence edge of amorphous InGa₃Zn₂O₈, eV": {"HSE06": 1019.13, "r²SCAN": 1019.85, "PBEsol": 1019.98}, "standard_deviation_of_their_initial_state_shifts_in_PBEsol_eV": 0.38, "slope_of_the_layer's_initial_state_shifts_along_z_in_PBEsol_eV_per_nm": 0.11, "part of the line that is screening by the other layers, in the continuum model, eV": 0.04}, {"line": "O 1s", "layer": "amorphous InGa₃Zn₂O₈", "inner_atoms": 45, "of_which_a_hole_counts_in_the_mean": 3, "shift_eV": "the zero", "O 1s binding energy from the valence edge of amorphous InGa₃Zn₂O₈, eV": {"HSE06": 528.02, "r²SCAN": 528.86, "PBEsol": 529.22}, "standard_deviation_of_their_initial_state_shifts_in_PBEsol_eV": 0.39, "slope_of_the_layer's_initial_state_shifts_along_z_in_PBEsol_eV_per_nm": 0.11, "part of the line that is screening by the other layers, in the continuum model, eV": 0.03}, {"line": "O 1s", "layer": "amorphous Al₂O₃", "inner_atoms": 39, "of_which_a_hole_counts_in_the_mean": 3, "shift_eV": "the zero", "standard_deviation_of_their_initial_state_shifts_in_PBEsol_eV": 0.45, "slope_of_the_layer's_initial_state_shifts_along_z_in_PBEsol_eV_per_nm": -0.11, "part of the line that is screening by the other layers, in the continuum model, eV": -0.04}], "the_same_atoms_in_the_clean_stack": [{"atom": "O138", "place": "1.5 Å into the amorphous InGa₃Zn₂O₈ from interface 1", "bonds_angstrom": {"Ga3": 1.845, "Ga14": 1.869, "Zn59": 1.978}, "bond_angles_degrees": [96, 126, 138], "iao_charge": -0.92, "O 1s shift, eV": {"HSE06": -0.43, "r²SCAN": -0.38, "PBEsol": -0.34}, "parts_of_PBEsol's_shift_eV": {"initial_state": -0.56, "final_state": 0.22}}, {"atom": "O266", "place": "4.0 Å into the amorphous InGa₃Zn₂O₈ from interface 1", "bonds_angstrom": {"Ga3": 1.851, "Ga6": 1.878, "In38": 2.341}, "bond_angles_degrees": [93, 127, 129], "iao_charge": -0.84, "O 1s shift, eV": {"HSE06": -0.12, "r²SCAN": -0.1, "PBEsol": -0.09}, "parts_of_PBEsol's_shift_eV": {"initial_state": -0.05, "final_state": -0.04}}, {"atom": "Zn47", "place": "0.1 Å into the amorphous InGa₃Zn₂O₈ from interface 1", "bonds_angstrom": {"O246": 1.896, "O216": 1.934, "O226": 2.008, "O240": 2.038}, "iao_charge": 1.55, "Zn 2p shift, eV": {"HSE06": 0.53, "r²SCAN": 0.54, "PBEsol": 0.55}, "parts_of_PBEsol's_shift_eV": {"initial_state": 0.47, "final_state": 0.08}}], "with_the_defect": [{"charge": "−1", "net_spin_moment_mu_B": 0, "Fermi levels at which our DFT code's HSE06 has it lowest of the charges that stayed at the defect, in eV over the valence edge of amorphous InGa₃Zn₂O₈ where that layer comes nearest, in a gap of 2.86 eV": [1.41, 2.86], "place": "2.4 Å into the amorphous InGa₃Zn₂O₈ from interface 1", "new_bonds_angstrom": {"In40–O246": 2.25, "Zn47–O268": 2.26, "O82–Al176": 2.05, "O138–H271": 0.98, "O266–H272": 0.97}, "broken_bonds_angstrom": {"Ga25–O106": 2.72, "Zn47–O240": 3.15, "O82–Al149": 2.68}, "atoms_with_a_hole": [{"atom": "O138", "which": "bonded to the added H", "place": "1.7 Å into the amorphous InGa₃Zn₂O₈ from interface 1", "bonds_angstrom": {"H271": 0.982, "Ga14": 1.84, "Zn59": 1.987}, "bond_angles_degrees": [97, 111, 137], "iao_charge": -0.9, "O 1s shift, eV": {"HSE06": 0.3, "r²SCAN": 0.33, "PBEsol": 0.26}, "parts_of_PBEsol's_shift_eV": {"initial_state": -0.55, "final_state": 0.81}, "change_eV": {"HSE06": 0.72, "r²SCAN": 0.71, "PBEsol": 0.6}, "parts_of_PBEsol's_change_eV": {"initial_state": 0.0, "final_state": 0.6}}, {"atom": "O266", "which": "bonded to the added H", "place": "3.8 Å into the amorphous InGa₃Zn₂O₈ from interface 1", "bonds_angstrom": {"H272": 0.968, "Ga6": 1.856, "In38": 2.31}, "bond_angles_degrees": [97, 118, 127], "iao_charge": -0.78, "O 1s shift, eV": {"HSE06": 0.85, "r²SCAN": 0.85, "PBEsol": 0.71}, "parts_of_PBEsol's_shift_eV": {"initial_state": 0.01, "final_state": 0.7}, "change_eV": {"HSE06": 0.96, "r²SCAN": 0.95, "PBEsol": 0.8}, "parts_of_PBEsol's_change_eV": {"initial_state": 0.06, "final_state": 0.74}}, {"atom": "Zn47", "which": "2.3 Å from the defect's centre", "place": "0.8 Å into the amorphous InGa₃Zn₂O₈ from interface 1", "bonds_angstrom": {"O246": 1.868, "O216": 1.974, "O226": 2.02, "O268": 2.26}, "iao_charge": 1.52, "Zn 2p shift, eV": {"HSE06": 0.05, "r²SCAN": 0.06, "PBEsol": 0.1}, "parts_of_PBEsol's_shift_eV": {"initial_state": -0.07, "final_state": 0.17}, "change_eV": {"HSE06": -0.49, "r²SCAN": -0.48, "PBEsol": -0.45}, "parts_of_PBEsol's_change_eV": {"initial_state": -0.54, "final_state": 0.09}}], "near_atoms_angstrom": {"H272": [-0.36, -0.45, -1.05], "H271": [0.56, 0.76, 0.84], "O266": [0.51, -0.52, -1.46], "O138": [1.52, 0.9, 0.68], "O268": [-0.97, 0.64, 1.5], "Zn47": [-0.42, -1.55, 1.59], "Ga12": [-2.18, 1.43, 0.34], "O103": [-2.41, 0.24, -1.06], "O246": [-1.72, -2.17, 0.4], "Zn59": [3.1, -0.21, 0.21], "In38": [1.58, 1.08, -2.74], "Ga6": [0.8, -1.95, -2.61], "O216": [1.2, -2.63, 1.9], "Al180": [-0.88, 0.86, 3.31], "Zn41": [-1.89, 0.06, -2.99], "Ga14": [2.29, 1.81, 2.08], "O226": [-0.38, -0.92, 3.51], "O260": [1.23, 1.02, 3.51], "O85": [-0.21, -3.43, -1.9], "O132": [-0.4, 1.31, -3.72], "O258": [-1.06, -1.59, -3.8]}, "PBEsol's initial-state changes of the near atoms' lines, with no hole, eV": {"O266 1s": 0.06, "O138 1s": 0.0, "O268 1s": -0.59, "Zn47 2p": -0.54, "Ga12 2p": -0.27, "O103 1s": -0.37, "O246 1s": -1.15, "Zn59 2p": -0.02, "In38 3d": 0.02, "Ga6 2p": -0.16, "O216 1s": -0.21, "Al180 2p": -0.35, "Zn41 2p": -0.03, "Ga14 2p": -0.37, "O226 1s": -0.35, "O260 1s": -0.21, "O85 1s": -0.14, "O132 1s": -0.11, "O258 1s": 0.0}}], "agreement_of_the_functionals_on_the_changes": {"margin": 0.1, "all methods": {"on_each_atom's_sign": {"agree": 3, "disagree": 0}, "on_each_pair's_order": {"agree": 3, "disagree": 0}}, "r²SCAN against HSE06": {"on_each_atom's_sign": {"agree": 3, "disagree": 0}, "on_each_pair's_order": {"agree": 3, "disagree": 0}, "mean_difference": -0.00333, "mean_absolute_difference_as_percent_of_the_mean_size": 1.4, "mean_absolute_difference_in_changes_between_atoms_as_percent_of_their_mean_size": 1.4}, "PBEsol against HSE06": {"on_each_atom's_sign": {"agree": 3, "disagree": 0}, "on_each_pair's_order": {"agree": 3, "disagree": 0}, "mean_difference": -0.08, "mean_absolute_difference_as_percent_of_the_mean_size": 14.7, "mean_absolute_difference_in_changes_between_atoms_as_percent_of_their_mean_size": 13.8}}, "median minutes for one hole on 32 CPUs, with each functional starting from the last one's orbitals": {"PBEsol": 9.1, "r²SCAN": 5.7, "HSE06": 66.3}, "run_times": ["single points of the ground state in VASP, in PBEsol, then r²SCAN, then HSE06, 2 runs (270 to 271 atoms): 6,343 to 7,071 s each on 32 vCPUs (AMD EPYC).", "single points with a core hole in VASP, in PBEsol, then r²SCAN, then HSE06, 15 runs (270 to 271 atoms): 3,157 to 7,929 s each on 32 vCPUs (AMD EPYC, Intel Xeon)."]}